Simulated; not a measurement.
{"formula": "CaRh2O4", "space_group": "Pnma", "property": "elastic stiffness", "method": {"name": "r²SCAN, from the stresses under strains of about 1% with the atoms relaxed, at 0 K", "program": "dft", "known_error": "In our tests of r²SCAN on semiconductors and insulators without moments, the bulk modulus was typically 6% from the measured one (167 crystals), and the shear modulus 4%, mostly too high (57)."}, "notes": ["The constants are the independent ones, in Voigt's notation, with x along a and y in the plane of a and b.", "The first three moduli are a polycrystal's, as Hill's means of Reuss's and Voigt's bounds, and they give the sound speeds and the Debye temperature. The hydrostatic bulk modulus is a single crystal's, in the limit of zero pressure. The minimum conductivity is Cahill's estimate of what vibrations alone would carry in the same solid fully disordered, at high temperature, and isn't the crystal's.", "An elastically stable crystal can still have unstable vibrations.", "The remaining notes are on the crystal's structure and ground state.", "In our tests on compounds of Rh, Ir, Pd, Pt or Au with oxygen or a halogen, the gap in r²SCAN was typically 30 to 50% narrower than HSE06's, which may itself be too wide."], "structure": {"cell": {"a": 9.027, "b": 3.116, "c": 10.775}, "sites": [["Ca", "4c", 0.2348, 0.25, 0.161], ["Rh", "4c", 0.0529, 0.25, 0.3838], ["Rh", "4c", 0.0911, 0.25, 0.9019], ["O", "4c", 0.0878, 0.25, 0.5733], ["O", "4c", 0.307, 0.25, 0.8323], ["O", "4c", 0.3818, 0.25, 0.5275], ["O", "4c", 0.4597, 0.25, 0.2888]], "relaxed_in": "r²SCAN", "starting_structure": "a measured one from the Crystallography Open Database"}, "values": {"bulk_modulus_GPa": 203, "shear_modulus_GPa": 87.7, "young_modulus_GPa": 230, "poisson_ratio": 0.31, "elastically_stable": true, "elastic_constants_GPa": {"C11": 300, "C12": 122, "C13": 136, "C22": 398, "C23": 149, "C33": 333, "C44": 99.3, "C55": 67.4, "C66": 73.4}, "density_g_per_cm3": 6.79, "hydrostatic_bulk_modulus_GPa": 202, "bulk_modulus_bounds_GPa": [202, 205], "shear_modulus_bounds_GPa": [85.8, 89.6], "universal_anisotropy_index": 0.24, "bulk_over_shear_modulus": 2.32, "young_moduli_along_x_y_z_GPa": [233, 316, 246], "linear_compressibilities_along_x_y_z_per_TPa": [2.1, 1.28, 1.58], "longitudinal_sound_speed_km_per_s": 6.87, "transverse_sound_speed_km_per_s": 3.59, "mean_sound_speed_km_per_s": 4.02, "debye_temperature_K": 541, "minimum_lattice_thermal_conductivity_W_per_m_K": 1.6}, "ground_state": {"method": "r²SCAN", "program": "dft", "energy_above_hull_meV_per_atom": 0, "magnetic_order": "none"}, "run_times": {"this_property": ["r²SCAN relaxation in a fixed cell for the elastic constants, 5 runs (28 atoms, 56 k-points): from 20 s (2 steps) to 2.5 min (4 steps) on 4 vCPUs, summing to 5.9 min.", "r²SCAN relaxation in a fixed cell for the elastic constants (28 atoms, 56 k-points, 5 steps): 23 s on 16 vCPUs (AMD EPYC).", "r²SCAN relaxation in a fixed cell for the elastic constants (28 atoms, 56 k-points, 4 steps): 4 s on one H100 GPU.", "Together these used 30 vCPU-minutes and 4 s of an H100."]}}